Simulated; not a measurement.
{"formula": "CsKFe2Cl8", "space_group": "C2/m", "property": "effective masses", "method": {"name": "r²SCAN+U+rVV10 without spin–orbit coupling or phonons, as the bare bands' conductivity masses, averaged over each edge's carriers at 300 K", "program": "The DFT code and BoltzTraP2 26.3.1"}, "notes": ["A carrier's mass is the harmonic mean over directions.", "The distance to the next band is the least at one k-point, among the states within 0.1 eV of the edge.", "The masses are averaged over magnetic domains.", "The moments are held in their order, which a real crystal may have lost at 300 K. Another order, even of nearly the same energy, can halve or double a heavy mass.", "Values are capped at 50 mₑ. A heavier mass is only rough, and the interpolation's noise can make it far too light.", "These masses can depend strongly on the U, and with the same U two codes differed by a quarter in one of our tests. Real carriers in such a crystal may hop as small polarons, which are left out.", "The remaining notes are on the crystal's structure and ground state.", "In our tests on five chlorides and bromides, the gap in r²SCAN with a U was up to 1.5 eV too narrow.", "r²SCAN+U+rVV10 can choose the wrong magnetic order, or give one to a crystal that really has none."], "caution": "Some of these results are doubtful; see the notes after them.", "values": {"electron_mass_mₑ": 49, "electron_masses_by_direction_mₑ": {"normal to the bc plane": 33, "along b": "over 50", "along c": "over 50"}, "electron_density_of_states_mass_mₑ": 17, "effective_density_of_conduction_states_at_300_K_per_cm3": 1.8e+21, "distance_to_the_next_conduction_band_of_its_spin_eV": 0.0, "hole_mass_mₑ": 3.9, "hole_masses_by_direction_mₑ": {"at 10° from the normal to the bc plane": 2.2, "along b": 4.4, "at 10° from c": 11}, "hole_density_of_states_mass_mₑ": 4.6, "effective_density_of_valence_states_at_300_K_per_cm3": 2.5e+20, "distance_to_the_next_valence_band_of_its_spin_eV": 0.04}, "structure": {"cell": {"a": 9.971, "b": 7.176, "c": 10.692, "beta": 94.24}, "sites": [["Cs", "2a", 0, 0, 0], ["K", "2c", 0, 0, 0.5], ["Fe", "4i", 0.4437, 0, 0.7351], ["Cl", "4i", 0.3192, 0, 0.556], ["Cl", "4i", 0.3395, 0, 0.9107], ["Cl", "8j", 0.0752, 0.2515, 0.7375]], "relaxed_in": "r²SCAN+U+rVV10 (U = 2.5 eV on Fe)", "starting_structure": "a calculated one from the Alexandria database"}, "ground_state": {"method": "r²SCAN+U+rVV10", "program": "dft", "energy_above_hull_meV_per_atom": 36, "magnetic_order": "antiferromagnetic"}, "notes_on_the_results": {"notes": ["Electrons: 33.4 mₑ normal to the bc plane, 63 along b and 65 along c, with a harmonic mean of 49.1. Their density-of-states mass, with all bands and valleys, is 17.0 mₑ. At the edge's own wavevector, the next band of its spin lies 0.03 eV higher. Among the states within 0.1 eV of the edge, that vertical distance falls to zero.", "The magnetic cell is twice as large as the crystal's primitive cell. That folds the bands, so the next band can be the same one, brought from another wavevector.", "The remaining notes are on the crystal's structure and ground state.", "The crystal's relaxation moved far from the starting structure."], "on_the_method": {"known_error": "We have no test on magnets or on bands as narrow as its electrons' and holes', whose masses depend strongly on the functional and the U, and whose real carriers often hop as small polarons."}}, "run_times": {"this_property": ["r²SCAN+U+rVV10 single point with band energies, 5 runs (24 atoms, 64 k-points, spin-polarised): from 80 s (bands at 282 k-points) to 5.1 min (bands at 320 k-points) on 16 vCPUs, summing to 16 min.", "BoltzTraP2, band interpolation and Boltzmann transport (24 atoms, 40 bands, 544 irreducible k-points): 10 s on 4 vCPUs (AMD EPYC).", "Together these used 4.4 vCPU-hours."]}}